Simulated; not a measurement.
{"formula": "LaPd7", "space_group": "Fm-3m", "property": "plasma frequency and Fermi velocity", "method": {"name": "r²SCAN", "program": "The DFT code and BoltzTraP2 26.3.1", "known_error": "In our tests on 28 metals, its plasma frequencies missed the measured ones by 13% in the median and were mostly too high, most of all in the magnets Fe and FeSn, at 1.7 and 2.6 times the measured."}, "notes": ["BoltzTraP2 interpolated the bands from 364 irreducible k-points. The sums over the Fermi surface are at 300 K, without spin–orbit coupling. The plasma frequency is Drude's, unscreened. All electrons are taken to have one mean free path λ, which isn't calculated. Correlations that make electrons heavier are left out."], "values": {"plasma_frequency_eV": 3.51, "rms_fermi_velocity_1e5_m_per_s": 3.0, "resistivity_times_mean_free_path_1e-16_ohm_m2": 14.4}, "structure": {"cell": {"a": 8.097}, "sites": [["La", "4a", 0, 0, 0], ["Pd", "4b", 0.5, 0.5, 0.5], ["Pd", "24d", 0, 0.25, 0.25]], "relaxed_in": "r²SCAN", "starting_structure": "a calculated one from the Alexandria database"}, "ground_state": {"method": "r²SCAN", "program": "dft", "energy_above_hull_meV_per_atom": 23, "magnetic_order": "none"}, "notes_on_the_results": {"notes": ["On their own k-mesh, these sums have 0.87 states per eV and atom at the Fermi level."]}, "run_times": {"this_property": ["r²SCAN single point with band energies, 3 runs (8 atoms, 7×7×7 k-mesh): from 9 s (bands at 29 k-points) to 17 s (bands at 145 k-points) on 4 vCPUs (AMD EPYC), summing to 38 s.", "r²SCAN single point with band energies, 4 runs (8 atoms, 7×7×7 k-mesh): from 11 s (bands at 364 k-points) to 13 s (bands at 320 k-points) on 16 vCPUs (AMD EPYC), summing to 49 s.", "BoltzTraP2, band interpolation and Boltzmann transport, 4 runs (8 atoms, 14 bands): from 8 s (29 irreducible k-points) to 11 s (364 irreducible k-points) on 4 vCPUs (AMD EPYC), summing to 39 s.", "Together these used 18 vCPU-minutes."]}}